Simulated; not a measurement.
{"formula": "MgZn3O4", "space_group": "Cm", "property": "refractive index and optical absorption", "method": {"name": "r²SCAN by independent particles, moved to HSE06's gap, without excitons, local fields, phonons or spin–orbit coupling", "program": "dft", "known_error": "In our tests on 54 crystals with direct gaps over 1.2 eV, it missed the refractive index measured below the gap by 3% on average, while Abbe numbers were about a quarter too high, and absorption near the edge was often only half the measured."}, "notes": ["The onsets share the error of HSE06's gap. In our tests on 31 oxides and halides of Zn, Cd, Ga, In, Ge, Sn or Sb, HSE06's gap was nearly always narrower than the measured one, by 0.55 eV on average.", "The remaining notes are on the crystal's structure and ground state.", "The gap of an oxide of Zn, Cd, In or tetravalent Sn in r²SCAN is often half the real one."], "structure": {"cell": {"a": 11.784, "b": 3.25, "c": 5.609, "beta": 118.43}, "sites": [["Mg", "2a", 0, 0, 0], ["Zn", "2a", 0.2474, 0, 0.9094], ["Zn", "2a", 0.4985, 0, 0.495], ["Zn", "2a", 0.7481, 0, 0.4147], ["O", "2a", 0.0565, 0, 0.7219], ["O", "2a", 0.3064, 0, 0.3042], ["O", "2a", 0.5571, 0, 0.2204], ["O", "2a", 0.8096, 0, 0.8084]], "relaxed_in": "r²SCAN", "starting_structure": "a calculated one from the Materials Project"}, "values": {"refractive_index_at_long_wavelengths": 1.85, "electronic_permittivity": 3.42, "refractive_index_at_589_nm": 1.9, "refractive_index_at_589_nm_by_polarisation": {"along c": 1.9, "along b": 1.91, "perpendicular to the bc plane": 1.91}, "birefringence_at_long_wavelengths": 0.01, "birefringence_at_589_nm": 0.011, "abbe_number": 17, "onset_of_direct_absorption_at_1_per_μm_eV": 3.11, "onset_above_band_gap_eV": 0.03, "onset_of_direct_absorption_at_10_per_μm_eV": 3.85, "direct_absorption_at_589_nm_per_μm": 0, "efficiency_of_an_ideal_solar_cell_0.5_μm_thick_by_direct_absorption_percent": 3.4}, "ground_state": {"method": "r²SCAN", "program": "dft", "energy_above_hull_meV_per_atom": 25, "magnetic_order": "none"}, "notes_on_the_results": {"notes": ["Every transition is moved up by 1.26 eV, which makes the least direct gap 3.08 eV, as in HSE06. That is also its band gap.", "The transition across r²SCAN's least direct gap, at Γ, is allowed: its Kane energy 2|p|²/m is 3.24 eV, as a mean over polarisations. That is summed over the 2 transitions within about 0.03 eV of the lowest. Another strong transition lies only 0.10 eV higher, and isn't counted.", "Some polarisation reaches 1 per μm at 3.08 eV, and at 3.18 eV all of them do, a spread of 0.09 eV. The first polarisation lies along b and the last perpendicular to the bc plane, 90° apart.", "Up to 10 eV, the mean ε₂, smoothed, has a peak of 2.7 at 9.1 eV.", "Sunlight (AM1.5G) offers 1.5 mA/cm² above the band gap of 3.08 eV, of which a film 500 nm thick on a mirror, with no reflection at its front, absorbs 1.3. With only the radiative loss of a perfect absorber with that gap, a film's efficiency would be 3.4%."]}, "run_times": {"this_property": ["HSE06 single point with band energies (8 atoms, 108 k-points, bands at 1 k-point): 15 s on 16 vCPUs (AMD EPYC).", "r²SCAN single point with independent-particle optics, 2 runs (8 atoms, 200 k-points): 16 s (1 k-point for the optics, 12 empty bands) and 4.0 min (23 empty bands) on 4 vCPUs (AMD EPYC).", "Together these used 21 vCPU-minutes."]}}